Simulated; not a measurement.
{"formula": "B4C", "space_group": "Cm", "property": "point defect", "of": {"defect": "Si on C's site", "site": ["C", "2a", 0.1965, 0, 0.9945]}, "method": {"name": "HSE06 supercell at one k-point, with the atoms relaxed from where r²SCAN left them after a search in PBEsol, and corrected for its size, with r²SCAN's changes of energy in a larger supercell of 315 atoms", "program": "VASP 6.6.1, with our DFT code for the band gap and the permittivities, and pydefect 0.10.1 for the correction", "known_error": "This sort of defect wasn't checked systematically, but donors' levels deeper than 0.1 eV were 0.3 eV from measured ones on average, and anion vacancies' 0.5 eV; those tests had no larger supercell and no relaxation in the hybrid."}, "notes": ["An electron that might trap itself beside it wasn't sought. Only the nearest neighbours are listed, so longer bonds may be left out. An element's sites are numbered in the order in which the structure lists them.", "The remaining notes are on the crystal's structure and ground state.", "The gap in r²SCAN is typically 20 to 30% too narrow, by our tests."], "caution": "Some of these results are doubtful; see the notes after them.", "values": {"host_band_gap_eV": 3.79, "stable_charges": [0], "transition_levels": []}, "structure": {"cell": {"a": 8.753, "b": 5.594, "c": 5.045, "beta": 118.8}, "sites": [["B", "2a", 0, 0, 0], ["B", "2a", 0.1853, 0, 0.6569], ["B", "2a", 0.3835, 0, 0.6313], ["B", "2a", 0.694, 0, 0.8085], ["B", "4b", 0.0249, 0.1625, 0.324], ["B", "4b", 0.1327, 0.2567, 0.1186], ["B", "4b", 0.251, 0.2543, 0.5142], ["B", "4b", 0.3567, 0.161, 0.3041], ["C", "2a", 0.1965, 0, 0.9945], ["C", "2a", 0.5729, 0, 0.9234], ["C", "2a", 0.8176, 0, 0.701]], "relaxed_in": "r²SCAN", "starting_structure": "a calculated one from the Alexandria database"}, "ground_state": {"method": "r²SCAN", "program": "our DFT code", "energy_above_hull_meV_per_atom": 0, "magnetic_order": "none"}, "notes_on_the_results": {"notes": ["Charges from +2 to −2 were calculated, in a supercell of 120 atoms whose images lie 10.1 Å apart. There, at one mean-value k-point, away from Γ, VASP relaxed 82 defect structures with PBEsol, and then, with r²SCAN, the best at each charge that the defect held. A relaxation stops, often at its first step in the second functional, once it is predicted to gain under 4 meV more in the first or 8 meV in the second, and that gain is counted. One that runs out of steps may have up to 50 meV left. The size correction (after Kumagai and Oba) uses a static permittivity of 7.3 to 8.2 by axis. Each of three sites of C had its own search through the charges. The numbers here are for the site C1, on which the defect costs least in r²SCAN, to within 0.1 eV, in mid-gap.", "VASP then relaxed the perfect cell and three of the defect's structures in HSE06, on the same lattice. The perfect cell's atoms hardly moved. The valence-band top is the perfect cell's highest level, moved by r²SCAN's step from its k-point to the true top. The gap of 3.79 eV is HSE06's by our DFT code on r²SCAN's structure, less the 0.01 eV by which relaxing narrowed it at the cell's k-point.", "With r²SCAN, VASP also relaxed the states that are stable or nearly so in a larger supercell, of 315 atoms whose images lie 13.3 Å apart, and corrected them likewise. That changed their energies by −0.10 eV at 0, −0.15 eV at −1 and +0.05 eV at −2. HSE06 wasn't run in that cell, and its energies at those charges are given the same changes.", "The defect is neutral at every Fermi level, with no level found in the gap. No positive state was found to be stable in the gap. No negative state was found to be stable in the gap (though the crossing (0/−1) lies only 0.13 eV inside the conduction band).", "Counting from the valence-band top, the study from r²SCAN's energies, in HSE06's gap of 3.80 eV on r²SCAN's structure, has no level in the gap.", "At a charge of 0, it has 6 B at 1.82 to 1.98 Å, where C had 6 B at 1.66 to 1.76 Å.", "At a charge of −2 it can rearrange, but the best such structure that was found misses being stable by 0.22 eV where it comes nearest: it has 6 B at 1.87 to 2.08 Å, where C had 6 B at 1.66 to 1.76 Å, and lies 0.3 Å off the site.", "The defect's own relaxation in HSE06 gained 0.02 eV at 0, 0.02 eV at −1 and 0.02 eV at −2.", "The levels on the other sites are only for information, and are from r²SCAN's energies in the first supercell, counted from HSE06's valence-band top. On C2 it costs 3.46 eV more in mid-gap, and has (+2/0) at 1.19 eV. On C3 it costs 3.80 eV more in mid-gap, and has (+2/+1) at 1.36 eV; (+1/0) at 1.39 eV; (0/−1) at 3.64 eV.", "HSE06 often makes so wide a gap too narrow, by a few tenths of an eV or, in the widest, by over 2 eV, so levels may lie further from one edge or both than is given, and one just inside the true gap may be missed."]}, "run_times": {"this_property": ["Our DFT code, r²SCAN single point (15 atoms, 80 k-points): 5 s on 4 vCPUs (AMD EPYC).", "Our DFT code, HSE06 single point with band energies (15 atoms, 60 k-points, bands at 4 k-points): 23 s on 16 vCPUs (AMD EPYC).", "Our DFT code, r²SCAN single point with band energies (15 atoms, 180 k-points, bands at 4 k-points): 7 s on 4 vCPUs (AMD EPYC).", "Our DFT code, r²SCAN DFPT Γ-point phonons, permittivity and Born charges with their ground state (15 atoms, 80 k-points, 80-point k-mesh for the density and further k-points of its own for the field's response): 17 s on 16 vCPUs (AMD EPYC).", "pydefect, finite-size charge corrections, 92 runs: 2 to 4 s each on 4 vCPUs, summing to 3.9 min.", "Its runs, timed or not, include those on the perfect crystal, and the semilocal search for the defect's structures."]}}